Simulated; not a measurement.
{"formula": "C5H8N4O", "space_group": "P2_1/c", "property": "electric field gradients and quadrupole couplings", "method": {"name": "r²SCAN+rVV10", "program": "dft", "known_error": "In our tests on 74 crystals, 83 quadrupole couplings of various elements lay typically 10% from the measured ones, and within 25% four times in five, though small ones can be far off."}, "notes": ["The gradients are for atoms at rest. Vzz is the tensor's principal value of largest size. A coupling is the size of eQVzz/h, for the isotope's tabulated quadrupole moment Q (Stone, IAEA, INDC(NDS)-0833, 2021). A site's number counts its element's sites in the structure's order.", "Our tests had no ²H, and no ¹⁴N in a molecule. Where water or a CH₃, NH₃ or NH₄ group turns, a measured coupling is an average, and can be far smaller.", "The remaining notes are on the crystal's structure and ground state.", "In a crystal of molecules, the gap in r²SCAN+rVV10 was typically 35 to 45% narrower than by G₀W₀ in our tests."], "caution": "Some of these results are doubtful; see the notes after them.", "values": {"sites": {"C1": {"Vzz_1e21_V_per_m2": 3.93, "asymmetry": 0.07}, "C2": {"Vzz_1e21_V_per_m2": 3.13, "asymmetry": 0.28}, "C3": {"Vzz_1e21_V_per_m2": -3.66, "asymmetry": 0.33}, "C4": {"Vzz_1e21_V_per_m2": -3.84, "asymmetry": 0.07}, "C5": {"Vzz_1e21_V_per_m2": -3.56, "asymmetry": 0.04}, "H1": {"Vzz_1e21_V_per_m2": 3.5, "asymmetry": 0.18, "isotope": "2H", "quadrupole_coupling_size_MHz": 0.242, "highest_NQR_line_MHz": 0.192}, "H2": {"Vzz_1e21_V_per_m2": 2.75, "asymmetry": 0.09, "isotope": "2H", "quadrupole_coupling_size_MHz": 0.19, "highest_NQR_line_MHz": 0.147}, "H3": {"Vzz_1e21_V_per_m2": 2.78, "asymmetry": 0.07, "isotope": "2H", "quadrupole_coupling_size_MHz": 0.192, "highest_NQR_line_MHz": 0.148}, "H4": {"Vzz_1e21_V_per_m2": 2.73, "asymmetry": 0.07, "isotope": "2H", "quadrupole_coupling_size_MHz": 0.189, "highest_NQR_line_MHz": 0.145}, "H5": {"Vzz_1e21_V_per_m2": 2.44, "asymmetry": 0.02, "isotope": "2H", "quadrupole_coupling_size_MHz": 0.169, "highest_NQR_line_MHz": 0.127}, "H6": {"Vzz_1e21_V_per_m2": 3.19, "asymmetry": 0.18, "isotope": "2H", "quadrupole_coupling_size_MHz": 0.22, "highest_NQR_line_MHz": 0.175}, "H7": {"Vzz_1e21_V_per_m2": 2.64, "asymmetry": 0.03, "isotope": "2H", "quadrupole_coupling_size_MHz": 0.182, "highest_NQR_line_MHz": 0.138}, "H8": {"Vzz_1e21_V_per_m2": 3.0, "asymmetry": 0.06, "isotope": "2H", "quadrupole_coupling_size_MHz": 0.207, "highest_NQR_line_MHz": 0.158}, "O": {"Vzz_1e21_V_per_m2": -11.9, "asymmetry": 0.94, "isotope": "17O", "quadrupole_coupling_size_MHz": 7.39, "highest_NQR_line_MHz": 1.97}, "N1": {"Vzz_1e21_V_per_m2": -7.28, "asymmetry": 0.3, "Vzz_axis": "at 85° to the line to its nearest atom, an H", "isotope": "14N", "quadrupole_coupling_size_MHz": 3.6, "highest_NQR_line_MHz": 2.97}, "N2": {"Vzz_1e21_V_per_m2": 2.43, "asymmetry": 0.33, "Vzz_axis": "towards a neighbouring C", "isotope": "14N", "quadrupole_coupling_size_MHz": 1.2, "highest_NQR_line_MHz": 1.0}, "N3": {"Vzz_1e21_V_per_m2": -5.96, "asymmetry": 0.95, "Vzz_axis": "towards a neighbouring C", "isotope": "14N", "quadrupole_coupling_size_MHz": 2.95, "highest_NQR_line_MHz": 2.91}, "N4": {"Vzz_1e21_V_per_m2": -6.0, "asymmetry": 0.97, "isotope": "14N", "quadrupole_coupling_size_MHz": 2.97, "highest_NQR_line_MHz": 2.94}}}, "structure": {"cell": {"a": 5.833, "b": 12.454, "c": 9.876, "beta": 112.5}, "sites": [["C", "4e", 0.01, 0.0267, 0.2132], ["C", "4e", 0.2195, 0.7363, 0.6103], ["C", "4e", 0.4349, 0.6679, 0.6381], ["C", "4e", 0.4639, 0.1178, 0.7258], ["C", "4e", 0.4669, 0.1477, 0.968], ["H", "4e", 0.0296, 0.167, 0.5381], ["H", "4e", 0.1277, 0.5308, 0.2377], ["H", "4e", 0.0755, 0.5491, 0.4018], ["H", "4e", 0.0855, 0.5539, 0.7229], ["H", "4e", 0.1254, 0.175, 0.3025], ["H", "4e", 0.1931, 0.7172, 0.9024], ["H", "4e", 0.3129, 0.1188, 0.2255], ["H", "4e", 0.3216, 0.0777, 0.3912], ["O", "4e", 0.1212, 0.7423, 0.7029], ["N", "4e", 0.1315, 0.7075, 0.9851], ["N", "4e", 0.2104, 0.1047, 0.289], ["N", "4e", 0.3815, 0.077, 0.6107], ["N", "4e", 0.3934, 0.1324, 0.0604]], "relaxed_in": "r²SCAN+rVV10", "starting_structure": "a measured one from the Crystallography Open Database"}, "ground_state": {"method": "r²SCAN+rVV10", "program": "dft", "energy_above_hull_meV_per_atom": 177, "magnetic_order": "none"}, "notes_on_the_results": {"notes": ["By Löwdin's projections, N1's p orbital along the axis of Vzz holds 1.67 electrons, and the two across it 1.29 each on average; N3's p orbital along the axis of Vzz holds 1.47 electrons, and the two across it 1.18 each on average; N4's p orbital along the axis of Vzz holds 1.47 electrons, and the two across it 1.17 each on average. These counts move charge from anions to cations, so they compare only between sites with like neighbours, and to about 0.03 electron. In our tests such counts followed large changes of a gradient, but not always those of about 10%.", "Where the asymmetry is near 1, Vzz's sign and axis say little."]}, "run_times": {"this_property": ["r²SCAN+rVV10 single point with electric field gradients (72 atoms, 60 k-points): 14 s on 16 vCPUs (AMD EPYC).", "r²SCAN+rVV10 single point (72 atoms, 60 k-points): 59 s on 16 vCPUs (Intel Xeon).", "Together these used 19 vCPU-minutes."]}}